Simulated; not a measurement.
{"formula": "Li6Ir2O7", "space_group": "P-1", "property": "magnetic ground state among collinear orders", "method": {"name": "r²SCAN", "program": "dft", "known_error": "On insulators without a U in our tests, it told rightly whether a magnet has a net moment or is an antiferromagnet in 124 of 135, missed measured ordered moments by 0.4 μB on average, and gave an order to 9 of 22 that really have none. Its competing phases and elements may have used any of our builds. Put on one zero, their energies agreed within 0.13 meV per atom in nine of ten, but about one magnetic run in fifty ended in another state."}, "notes": ["The values leave out spin–orbit coupling."], "caution": "Some of these results are doubtful; see the notes after them.", "values": {"magnetic_order": "none", "kind_of_order_is_decided_in_this_method": true, "net_moment_μB_per_formula_unit": 0.0}, "structure": {"cell": {"a": 5.022, "b": 4.993, "c": 5.863, "alpha": 72.69, "beta": 89.71, "gamma": 83.59}, "sites": [["Li", "2i", 0.1221, 0.2716, 0.1698], ["Li", "2i", 0.1217, 0.3011, 0.6912], ["Li", "2i", 0.4326, 0.7235, 0.5631], ["Ir", "2i", 0.3814, 0.7714, 0.0609], ["O", "1a", 0, 0, 0], ["O", "2i", 0.2404, 0.5262, 0.3559], ["O", "2i", 0.2743, 0.5097, 0.8868], ["O", "2i", 0.4921, 0.0036, 0.2644]], "relaxed_in": "r²SCAN", "starting_structure": "a calculated one from the Open Quantum Materials Database"}, "ground_state": {"method": "r²SCAN", "program": "dft", "energy_above_hull_meV_per_atom": 51}, "notes_on_the_results": {"notes": ["No lower state came from starting with parallel or opposed spins.", "In r²SCAN, a gap as narrow as this crystal's is often half the real one, or less."]}}